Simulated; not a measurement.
{"formula": "Ag2CuAlSe4", "space_group": "I-4", "property": "band gap", "method": {"name": "HSE06, without phonons or spin–orbit coupling", "program": "dft", "known_error": "In our tests HSE06 closed several narrow gaps, of up to 0.3 eV, and an optical one of 0.75 eV. A zero can also be false where the real crystal has a lower symmetry."}, "notes": ["The calculation keeps the crystal's symmetry, so it could miss a gap that needs orbitals or charges to order, or atoms to pair."], "values": {"band_gap_eV": 0.0}, "structure": {"cell": {"a": 5.842, "c": 11.146}, "sites": [["Ag", "2a", 0, 0, 0], ["Ag", "2c", 0, 0.5, 0.25], ["Cu", "2b", 0, 0, 0.5], ["Al", "2d", 0, 0.5, 0.75], ["Se", "8g", 0.2184, 0.2485, 0.6246]], "relaxed_in": "r²SCAN", "starting_structure": "a calculated one from the Alexandria database"}, "ground_state": {"method": "r²SCAN", "program": "dft", "energy_above_hull_meV_per_atom": 69, "band_gap_eV": 0.0, "magnetic_order": "none"}, "run_times": {"this_property": ["HSE06 single point with band energies (8 atoms, 75 k-points, bands at 8 k-points): 22 s on 16 vCPUs (AMD EPYC).", "HSE06 single point (8 atoms, 75 k-points): 20 s on 16 vCPUs (AMD EPYC).", "Together these used 11 vCPU-minutes."]}}